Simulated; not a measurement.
{"formula": "NaPuMo2O8", "space_group": "I-4", "property": "electric field gradients and quadrupole couplings", "method": {"name": "r²SCAN+U (U = 1 eV on Pu and 2.7 eV on Mo)", "program": "dft", "known_error": "In our tests on 74 crystals, none a known magnet or with a U, 83 quadrupole couplings lay typically 10% from the measured ones, but small ones can be far off, and in four salts with nearly degenerate d orbitals Fe's Mössbauer splittings were mostly 1.6 to 3 times too large."}, "notes": ["The gradients are for atoms at rest. Vzz is the tensor's principal value of largest size. A coupling is the size of eQVzz/h, for the isotope's tabulated quadrupole moment Q (Stone, IAEA, INDC(NDS)-0833, 2021). A site's number counts its element's sites in the structure's order.", "Spin–orbit coupling is left out, which can move the gradients at and beside Pu. In our tests it moved some heavy elements' by next to nothing, and Bi's in Bi₂Se₃ by over half.", "The remaining notes are on the crystal's structure and ground state.", "With spin–orbit coupling a gap in r²SCAN+U is usually too narrow, so it needn't be nearer the real one than the gap without.", "r²SCAN+U can choose the wrong magnetic order, or give one to a crystal that really has none."], "caution": "The crystal's structure or ground state is in some doubt; see the notes after the results.", "values": {"sites": {"Na": {"Vzz_1e21_V_per_m2": -0.32, "asymmetry": 0.06, "Vzz_axis": "along c", "isotope": "23Na", "quadrupole_coupling_size_MHz": 0.796, "highest_NQR_line_MHz": 0.398}, "Pu": {"Vzz_1e21_V_per_m2": null}, "Mo1": {"Vzz_1e21_V_per_m2": 2.24, "asymmetry": 0.32, "isotope": "95Mo", "quadrupole_coupling_size_MHz": 1.19, "highest_NQR_line_MHz": 0.35}, "Mo2": {"Vzz_1e21_V_per_m2": 8.98, "asymmetry": 0.03, "isotope": "95Mo", "quadrupole_coupling_size_MHz": 4.78, "highest_NQR_line_MHz": 1.43}, "O1": {"Vzz_1e21_V_per_m2": 3.11, "asymmetry": 0.29, "isotope": "17O", "quadrupole_coupling_size_MHz": 1.93, "highest_NQR_line_MHz": 0.569}, "O2": {"Vzz_1e21_V_per_m2": 2.91, "asymmetry": 0.3, "isotope": "17O", "quadrupole_coupling_size_MHz": 1.8, "highest_NQR_line_MHz": 0.532}}}, "structure": {"cell": {"a": 5.285, "c": 11.423}, "sites": [["Na", "2a", 0, 0, 0], ["Pu", "2c", 0, 0.5, 0.25], ["Mo", "2b", 0, 0, 0.5], ["Mo", "2d", 0, 0.5, 0.75], ["O", "8g", 0.1453, 0.2372, 0.4124], ["O", "8g", 0.1543, 0.7398, 0.8328]], "relaxed_in": "r²SCAN+U (U = 1 eV on Pu and 2.7 eV on Mo)", "starting_structure": "a calculated one from the Open Quantum Materials Database"}, "ground_state": {"method": "r²SCAN+U", "program": "dft", "energy_above_hull_meV_per_atom": 0, "magnetic_order": "ferromagnetic", "kind_of_order_is_decided_in_this_method": false}, "notes_on_the_results": {"notes": ["In 10²¹ V/m², Vzz comes out as −20.0 (asymmetry 0.59) at Pu. That isn't given as a value, since the f shell may be partly filled, and this calculation can't be relied on for which of its orbitals are filled.", "The gradients are those of the magnetic state, whose order, uneven filling of the orbitals or slight distortion can give a site a gradient or an asymmetry that the structure's symmetry forbids. Where it makes a site's atoms differ, the largest is given. Vzz runs from +2.95 to +3.11 at O1. An NQR line leaves out the hyperfine field of that order, which would split it.", "The remaining notes are on the crystal's structure and ground state.", "The ground state's moments on plutonium are the spins alone, without the orbital moments that spin–orbit coupling brings. The real moments on plutonium, and their order, may be quite different, or they may vanish.", "The magnetic order is undecided, since the lowest states are too close to rank with confidence.", "The gap depends on the order: in r²SCAN+U and on the same k-points, another state, with opposed spins and no net moment, has a gap that is 0.14 eV wider.", "An order of the f orbitals strains the crystal by up to 0.2% and shifts atoms by up to 0.02 Å, which is averaged out in the structure that is given.", "The electrons with a U may settle in several states, and this is the lowest that a search found in this cell."]}, "run_times": {"this_property": ["r²SCAN+U single point with electric field gradients (12 atoms, 256 k-points, spin-polarised): 40 s on 16 vCPUs (AMD EPYC)."]}}